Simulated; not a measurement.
{"formula": "NbAsO4", "space_group": "P2_1", "property": "band gap", "method": {"name": "HSE06, without phonons or spin–orbit coupling, but for the values that name the coupling", "program": "dft", "known_error": "In our tests on 25 oxides of early transition metals to which it gave 2 to 4 eV, HSE06 missed the measured gap, mostly an edge of absorption, by 0.4 eV on average, and was usually too wide."}, "notes": ["Coordinates of k are in the reciprocal axes of the conventional cell."], "caution": "The crystal's structure or ground state is in some doubt; see the notes after the results.", "structure": {"cell": {"a": 5.621, "b": 5.362, "c": 6.977, "beta": 109}, "sites": [["Nb", "2a", 0.1522, 0, 0.1965], ["As", "2a", 0.2918, 0.8514, 0.6837], ["O", "2a", 0.0672, 0.7366, 0.0218], ["O", "2a", -0.0619, 0.1139, 0.3475], ["O", "2a", 0.3253, 0.8153, 0.4408], ["O", "2a", 0.5587, 0.6628, 0.8185]], "relaxed_in": "r²SCAN", "starting_structure": "a calculated one from the Alexandria database"}, "values": {"band_gap_eV": 4.0, "gap_type": "indirect", "valence_top_at": "zone-boundary point k = (0.5, 0.5, −0.5)", "conduction_bottom_at": "zone-boundary point k = (0.5, 0, 0)", "least_direct_gap_eV": 4.1, "least_direct_gap_at": "zone-boundary point k = (0.5, 0, 0)", "band_gap_with_spin_orbit_eV": 3.98}, "ground_state": {"method": "r²SCAN", "program": "dft", "energy_above_hull_meV_per_atom": 40, "band_gap_eV": 3.18, "magnetic_order": "none"}, "notes_on_the_results": {"notes": ["The gap with spin–orbit coupling is HSE06's, less the 0.02 eV that the coupling takes from the gap in r²SCAN on this structure.", "The remaining notes are on the crystal's structure and ground state.", "The crystal's relaxation moved far from the starting structure.", "Another structure of this formula, one built by analogy with a form of BiNbO₄, in space group P-1, lies 21 meV per atom below the crystal."]}, "run_times": {"this_property": ["HSE06 single point with band energies (12 atoms, 24 k-points, bands at 4 k-points): 24 s on 16 vCPUs (Intel Xeon).", "r²SCAN+SOC single point with band energies (12 atoms, 48 k-points, with a search for the band edges over many further k-points): 42 s on 16 vCPUs (Intel Xeon).", "Together these used 18 vCPU-minutes.", "Of these, the runs added for a study of the band edges with spin–orbit coupling (methods run: r²SCAN+SOC) used 11 vCPU-minutes.", "A calculation may also rest on runs that weren't added for it."]}}